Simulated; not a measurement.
{"step": "MoCp(CO)2(NO)* → MoCp(CO)2* + NO*", "covered_by": "NH*, 8 in the cell, or 4.6 a nm²", "abbreviations": {"Cp": "cyclopentadienyl, C5H5"}, "face": "Mo(110)", "about": "Part of a network of reactions for the thermal atomic layer deposition of Mo on itself. The slab was cut from the crystal at rev-vdW-DF2's lattice (a = 3.149 Å), and is 6.7 Å thick, with its lowest 50% of atoms held. In rev-vdW-DF2's tests of this slab with Cl, CO and an adatom, a finer k-mesh than the energies' moved an energy of adsorption by up to 0.03 eV (1.5%), a wider cell (where the site was the same) by 0.02 eV (0.8%), and more held layers by 0.02 eV (0.9%), where the percentages are of those energies' mean size. ", "method": "Plane-wave PAW DFT in our DFT code. rev-vdW-DF2 made the structures and vibrations, from starts that learned potentials proposed, and r²SCAN+rVV10, optB88-vdW and RPBE are single points on those structures. optB88-vdW is close kin to rev-vdW-DF2, so their agreement shows little. RPBE has no dispersion, so it binds large fragments too weakly, to the slab and to each other. A star marks what is adsorbed. Energies are electronic, with no zero-point energy unless they say so. PET-MAD ran with D3 dispersion. The slab is Mo100, with its lowest 50 atoms held, in a cell of 1.75 nm² by 25 Å, with a dipole correction. Its k-mesh is 2×2 shifted for structures and 3×3 for energies, which are extrapolated from a Gaussian smearing of 0.2 eV. Each energy had a search for lower electronic states. rev-vdW-DF2's also tested for a magnet, and the other methods have spin only where it found one. In a bond or a structure the slab's atoms are marked (s) and the layer's (l), and z is from the slab's highest atom under the layer alone. Atoms count as bonded within 1.22 times the sum of their covalent radii plus 0.1 Å, and hollows of different stacking aren't told apart. Wavenumbers are with the slab held still, so by the reduced mass the stretch of a bond to one of its atoms is too low, by up to about half where that atom is much the lighter. The layer is held still too, so the stretch of a heavy atom's bond to one of its light atoms can be several times too low. The layer's copies are spectators, and whatever the equation names is added to them. Every structure has that same count, which stay whole on the slab but are arranged anew, and its energy is taken against the layer alone, as its own search arranged it, which needn't be the lowest way. What is added can squeeze the spectators into the rest of a small cell, which can cost more than on a wide face at this coverage. Only a metal atom that is added, bare or in a complex, may bond to spectators, and not if one of its ligands is their like. Any other bond to one counts as another species, and so as another step. Whether such a layer would form, or last at a process's temperature, isn't tested here. Each reactant and product is at its lowest found, in a cell of its own with the whole layer. But MoCp(CO)2(NO)* was sought by landing the free molecule, so a lower form may lie behind a barrier. A path may pass through such a form, and the values still count from the given one.", "the_layer_alone_in_rev-vdW-DF2": {"copies_by_their_bonds": {"N to 3 Mo": 6, "N to 4 Mo": 2}}, "search": "The learned potential PET-MAD began 18 scans and 40 guesses with the bonds half made, tried tops in 64 further arrangements of the spectators, and refined the lowest. Another search began from a low pose of MoCp(CO)2(NO)* that DFT had relaxed. DFT tried only the lowest few paths, and a lower one may exist. Moves between sites, of the spectators too, are taken to be faster than the step.", "known_errors": ["Against 15 barriers of small molecules on Ru, Rh, Ir and NiAl, derived from measurements (three are those of functionals that match molecular beams, one of them RPBE), the mean absolute error was 0.41 eV (46% of the mean size) in rev-vdW-DF2, 0.50 (55%) in r²SCAN+rVV10, 0.35 (39%) in optB88-vdW and 0.16 (18%) in RPBE. On average rev-vdW-DF2 put the 7 from the gas 0.56 eV (77%) too low, the 5 splittings on the surface 0.29 eV (31%) too low and the 3 recombinations 0.28 eV (22%) too high. In rev-vdW-DF2, 29 differences between them of over 0.2 eV (0.87 on average) were 58% off, and 86% had the right sign. So rev-vdW-DF2 missed our pass mark (0.2 eV and 25%, with differences under 50% off and 85% right in sign). RPBE met it. Trends between faces are barely tested. No measured case had a halogen, a precursor or a large ligand, or was on Mo or a silicide.", "In all 26 whole reactions that were checked against tabulated enthalpies (of metal halides, carbonyls and RuO₄), all four methods put the way from the gaseous precursor to the film too far uphill, by a mean 1.6 to 1.9 eV a molecule (47% to 57% of the mean size). Their spread doesn't show this error, and how it's shared among the steps is unknown.", "That check is of clean faces. Among spectators only two values were checked, water's binding among O on Ru and CO's barrier to burning among O on Rh (with 0.44 of a layer, against the measured 0.5), and the mean absolute error was 0.18 eV (20% of the mean size) in rev-vdW-DF2, 0.33 (37%) in r²SCAN+rVV10, 0.18 (21%) in optB88-vdW and 0.27 (30%) in RPBE. These are too few for a pass.", "A lower arrangement may exist. A fragment that is no step's reactant has seldom had such a start.", "Of 161 random states and tops on covered faces, a search twice as long from another seed found one lower by over 0.1 eV for 29 (18%), by 1.12 eV at most, and only a higher one for 25. It found one for 1 of the 2 that had none.", "In 14 random cases with no spin in the narrower cells, VASP's r²SCAN+rVV10 gave the saddles' heights over their two ends within 0.008 eV of this program's on average (1.0% of their mean size), and 0.04 eV at worst."], "outcome": "The top is a saddle that was converged on DFT's forces, with a negative curvature along its mode. DFT relaxations from its two sides gave the structures before and after it. Those could stop at 0.05 eV/Å, so either may be a shelf and no true minimum.", "top_above_the_reactants_eV": {"covered": {"rev-vdW-DF2": 0.76, "r²SCAN+rVV10": 0.82, "optB88-vdW": 0.79, "RPBE": 0.84, "range": "0.08 eV, 10% of their mean size (0.06 eV without RPBE)"}, "clean": {"rev-vdW-DF2": 0.52, "r²SCAN+rVV10": 0.51, "optB88-vdW": 0.53, "RPBE": 0.55}}, "top_above_the_free_molecule_eV": {"covered": {"rev-vdW-DF2": -4.61, "r²SCAN+rVV10": -5.2, "optB88-vdW": -4.41, "RPBE": -1.73, "range": "3.47 eV, 87% of their mean size (0.79 eV without RPBE)", "signs": "agree"}, "clean": {"rev-vdW-DF2": -5.62, "r²SCAN+rVV10": -6.26, "optB88-vdW": -5.43, "RPBE": -2.95}}, "rise_of_the_top_from_the_clean_face_eV": {"rev-vdW-DF2": 1.01, "r²SCAN+rVV10": 1.06, "optB88-vdW": 1.02, "RPBE": 1.22, "range": "0.21 eV, 19% of their mean size (0.05 eV without RPBE)", "signs": "agree"}, "entrance": "PET-MAD pressed the molecule through the layer onto the slab and lifted it off in several ways, and DFT relaxed only the highest point of the lowest one or two, with the height of its centre held and springs that keep its bonds from stretching far, which can raise it. A point whose layer then moved by over 0.8 Å is passed over, so the easiest way in may be lower. It lay 3.7 Å from the slab, and at -0.36 eV against the free molecule in rev-vdW-DF2. So no clear barrier over the gas was seen, but the potential may hide one further in. The layer moved by up to 0.3 Å in that relaxation, so a point further in may lie higher.", "rates": {"about": "By transition-state theory, at kT/h over the highest in free energy of the top and the two sides, with no tunnelling, diffusion or count of equivalent paths. Where two fragments meet, a constant is per site, and is to be multiplied by both coverages. The adsorbate's atoms vibrate harmonically on a rigid slab, with imaginary modes and those under 50 cm⁻¹ raised to that, which understates the entropy of what is loosely bound. They leave out the layer's own vibrations and the entropy of its arrangements. The products apart have no energy here, so no rise to them is counted.", "°C": [200, 300, 400], "forward": {"rev-vdW-DF2_zero_point_change_to_the_top_eV": -0.02, "rev-vdW-DF2_prefactor_over_the_top_at_300_°C_per_s": "2.4e+12", "log10_rate_constant_per_s": {"rev-vdW-DF2": [4.4, 5.8, 6.8], "r²SCAN+rVV10": [3.9, 5.4, 6.4], "optB88-vdW": [4.1, 5.6, 6.6], "RPBE": [3.6, 5.2, 6.3], "range": [0.8, 0.6, 0.5], "range_without_RPBE": [0.5, 0.4, 0.4]}}, "from_the_gas": {"about": "Of an ideal gas that is trapped at every collision, and then either leaves or takes this step, on 15 sites a nm². It assumes a free way to where the path begins, which may be a ready hole in the layer, so the real chance may be orders of magnitude lower.", "collisions_per_site_and_s_at_10_Pa": [5100.0, 4700.0, 4300.0], "log10_chance_per_collision_if_the_way_in_is_free": {"rev-vdW-DF2": [0.0, 0.0, 0.0], "r²SCAN+rVV10": [0.0, 0.0, 0.0], "optB88-vdW": [0.0, 0.0, 0.0], "RPBE": [0.0, 0.0, 0.0], "range": [0.0, 0.0, 0.0], "range_without_RPBE": [0.0, 0.0, 0.0]}}}, "in_rev-vdW-DF2": {"apart": {"MoCp(CO)2(NO)*": "Mo to 4 Mo; C to 3 Mo (×2); O to 2 Mo (×2); N to 3 Mo; O to 1 Mo"}, "along_the_path": {"before": {"eV_against_the_top_on_the_structures_mesh": -0.69, "parting_Mo1–N16_Å": 2.16, "bonded": "Mo to 4 Mo; C to 3 Mo (×2); O to 2 Mo (×2); N to 3 Mo; O to 1 Mo"}, "top": {"eV_against_the_top_on_the_structures_mesh": 0.0, "parting_Mo1–N16_Å": 3.29, "bonded": "Mo to 3 Mo; C to 3 Mo (×2); O to 2 Mo (×3); N to 4 Mo"}, "after": {"eV_against_the_top_on_the_structures_mesh": -0.11, "parting_Mo1–N16_Å": 3.48, "bonded": "Mo to 4 Mo; C to 3 Mo (×2); O to 2 Mo (×3); N to 4 Mo"}}, "at_the_top": {"bonds_to_the_slab_Å": {"Mo1–Mo(s)": [2.72, 2.75, 2.8], "C12–Mo(s)": [2.17, 2.28, 2.46], "O13–Mo(s)": [2.18, 2.27], "C14–Mo(s)": [2.18, 2.2, 2.26], "O15–Mo(s)": [2.13, 2.32], "N16–Mo(s)": [2.03, 2.04, 2.05, 2.51], "O17–Mo(s)": [2.13, 2.3]}, "own_bonds_Å": {"Mo1–C2": 2.37, "Mo1–C4": 2.35, "C2–C4": 1.43, "Mo1–C6": 2.35, "C4–C6": 1.43, "Mo1–C8": 2.36, "C6–C8": 1.42, "Mo1–C10": 2.37, "C2–C10": 1.43, "C8–C10": 1.43, "Mo1–C12": 2.0, "C12–O13": 1.34, "Mo1–C14": 2.07, "C14–O15": 1.36, "N16–O17": 1.42}, "bader_charge_e": -3.37, "bader_charges_e": {"Mo1": 1.01, "C2": -0.14, "C4": -0.13, "C6": -0.12, "C8": -0.12, "C10": -0.14, "C12": -0.18, "O13": -1.09, "C14": -0.28, "O15": -1.07, "N16": -0.75, "O17": -0.66}, "work_function_eV": {"the_layer_alone": 3.69, "with_it": 3.65}, "wavenumbers_cm-1": "50 53 71 109 142 150 172 229 253 262 291 315 322 337 343 346 366 386 410 455 471 507 555 586 591 597 760 786 804 819 822 845 863 884 993 1001 1026 1045 1051 1106 1124 1246 1339 1350 1409 1415 3133 3133 3145 3151 3158", "to_the_nearest_spectators_Å": ["N16–N(l) 2.67", "O17–N(l) 2.82", "O13–N(l) 2.93"], "structure_Å": "Mo1 0.00 0.00 2.07; C2 -1.61 0.59 3.71; H3 -2.63 0.84 3.44; C4 -1.11 -0.71 4.01; H5 -1.69 -1.64 3.99; C6 0.28 -0.60 4.32; H7 0.94 -1.43 4.57; C8 0.64 0.77 4.20; H9 1.64 1.17 4.34; C10 -0.52 1.51 3.82; H11 -0.57 2.57 3.62; C12 0.30 -1.87 1.43; O13 0.73 -3.10 1.73; C14 1.82 0.63 1.32; O15 3.14 0.56 1.66; N16 -1.09 2.86 0.87; O17 -1.46 3.92 1.73; Mo(s) -1.40 -0.91 -0.07; Mo(s) 0.52 1.87 0.05; Mo(s) 1.31 -0.85 -0.20; Mo(s) -0.46 -3.41 -0.07; Mo(s) 2.23 -3.43 0.07; Mo(s) 3.17 1.77 -0.10; Mo(s) 4.10 -0.79 0.04; Mo(s) -2.35 1.52 0.00; Mo(s) -3.11 4.17 0.16; Mo(s) -0.29 4.55 0.07; N(l) -3.69 2.47 1.30; N(l) -0.06 6.30 1.20; N(l) -1.85 -4.39 1.19"}}, "doubts": ["Some of these results are doubtful; see the notes after them."], "notes_on_the_results": {"doubts": ["In rev-vdW-DF2 4 of 6 starts of MoCp(CO)2(NO)* didn't stay as they were. The lowest of those became MoCpN(CO)2* + O*, 3.67 eV below the given state, which may be short-lived.", "In rev-vdW-DF2 2 of 4 starts of MoCp(CO)2(NO)* on the clean face didn't stay as they were. The lowest of those became MoCpN(CO)2* + O*, 3.82 eV below the given state, which may be short-lived.", "On PET-MAD 39 of 112 starts of MoCp(CO)2(NO)* on the clean face broke up, so it may split as it lands. Its state is only the lowest that stayed whole.", "On a rigid slab the saddle has no imaginary mode, so its lowest one is left out of the rates."]}, "run_times": ["a search for a fragment's layers with the learned potential PET-MAD (158 atoms): 1,638 s on 16 vCPUs (AMD EPYC).", "anneals by molecular dynamics, and relaxations with a learned potential, and not DFT (116 atoms): 90 s on one shared H100.", "relaxations with a learned potential, and not DFT (116 atoms): 1 s on one shared H100.", "rev-vdW-DF2 relaxation of a slab in our DFT code, 4 runs (116 atoms): 128 to 155 s each on 16 vCPUs (AMD EPYC).", "rev-vdW-DF2 single point on a slab in our DFT code, with a search for lower electronic states, 3 runs (116 atoms): 83 to 622 s each on 16 vCPUs (AMD EPYC).", "a search for a fragment's poses with the learned potential PET-MAD (117 atoms): 1,291 s on 16 vCPUs (AMD EPYC).", "a search for a step's saddles with the learned potential PET-MAD, 3 runs (117 to 133 atoms): 3,581 to 5,792 s each on 16 vCPUs (AMD EPYC, Intel Xeon).", "a search for a fragment's poses among spectators with the learned potential PET-MAD (133 atoms): 2,308 s on 16 vCPUs (AMD EPYC).", "rev-vdW-DF2 search for a saddle and its ends in our DFT code, with the learned potential PET-MAD choosing the steps, 2 runs (133 atoms): 4,578 to 16,014 s each on 16 vCPUs (AMD EPYC, Intel Xeon).", "r²SCAN+rVV10 single point on a slab in our DFT code, with a search for lower electronic states, 2 runs (116 to 133 atoms): 386 to 670 s each on 16 vCPUs (AMD EPYC, Intel Xeon).", "optB88-vdW single point on a slab in our DFT code, with a search for lower electronic states, 2 runs (116 to 133 atoms): 137 to 152 s each on 16 vCPUs (AMD EPYC).", "RPBE single point on a slab in our DFT code, with a search for lower electronic states, 2 runs (116 to 133 atoms): 105 to 142 s each on 16 vCPUs (AMD EPYC).", "a run of our DFT code that needed more memory (133 atoms): 303 s on 16 vCPUs (AMD EPYC).", "rev-vdW-DF2 single point on a slab in our DFT code, with a search for lower electronic states (133 atoms): 351 s on 32 vCPUs (Intel Xeon).", "rev-vdW-DF2 force constants of an adsorbate by finite differences in our DFT code, 3 runs (133 atoms): 1,501 to 2,855 s each on 16 vCPUs (Intel Xeon)."]}